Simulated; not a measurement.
{"formula": "Y4Ti3O12", "space_group": "P-1", "property": "refractive index and optical absorption", "method": {"name": "r²SCAN by independent particles, moved to HSE06's gap, without excitons, local fields, phonons or spin–orbit coupling", "program": "dft", "known_error": "In our tests on 54 crystals with direct gaps over 1.2 eV, it missed the refractive index measured below the gap by 3% on average, while Abbe numbers were about a quarter too high, and absorption near the edge was often only half the measured."}, "notes": ["The onsets share the error of HSE06's gap. In our tests on 35 oxides of early transition metals to which it gave over 4 eV, HSE06's gap was always wider than the measured one, mostly an edge of absorption, by 1.0 eV on average.", "Coordinates of k are in the reciprocal axes of the conventional cell.", "The remaining notes are on the crystal's structure and ground state.", "In a wide-gap oxide of Ti, V, Nb, Ta, Mo or W, the gap in r²SCAN is typically 0 to 15% below the measured edge of absorption, by our tests."], "caution": "The crystal's structure or ground state is in some doubt; see the notes after the results.", "structure": {"cell": {"a": 6.171, "b": 6.386, "c": 12.791, "alpha": 99.35, "beta": 102.93, "gamma": 96.06}, "sites": [["Y", "2i", 0.1067, 0.1364, 0.4063], ["Y", "2i", 0.2251, 0.3956, 0.688], ["Y", "2i", 0.209, 0.402, 0.1808], ["Y", "2i", 0.3724, 0.709, 0.9569], ["Ti", "2i", 0.0625, 0.1518, 0.8946], ["Ti", "2i", 0.3286, 0.646, 0.443], ["Ti", "2i", 0.4981, 0.9738, 0.7155], ["O", "2i", 0.0242, 0.7765, 0.98], ["O", "2i", 0.0941, 0.4077, 0.8447], ["O", "2i", 0.0914, 0.432, 0.3403], ["O", "2i", 0.0922, 0.8064, 0.4581], ["O", "2i", 0.1742, 0.0315, 0.2148], ["O", "2i", 0.2166, 0.0507, 0.6998], ["O", "2i", 0.4136, 0.5376, 0.0901], ["O", "2i", 0.33, 0.4321, 0.5331], ["O", "2i", 0.3303, 0.0649, 0.9311], ["O", "2i", 0.4083, 0.7129, 0.3139], ["O", "2i", 0.4375, 0.7224, 0.7702], ["O", "2i", 0.4847, 0.1384, 0.419]], "relaxed_in": "r²SCAN", "starting_structure": "a guess, made by putting other elements into a known structure and scaling its cell"}, "values": {"refractive_index_at_long_wavelengths": 2.05, "electronic_permittivity": 4.2, "refractive_index_at_589_nm": 2.1, "refractive_index_at_589_nm_by_polarisation": {"at 46° from b": 2.03, "at 17° from a": 2.12, "at 33° from c": 2.13}, "birefringence_at_long_wavelengths": 0.088, "birefringence_at_589_nm": 0.098, "abbe_number": 32, "onset_of_direct_absorption_at_1_per_μm_eV": 4.71, "onset_above_band_gap_eV": 0.24, "onset_of_direct_absorption_at_10_per_μm_eV": 5.29, "direct_absorption_at_589_nm_per_μm": 0, "efficiency_of_an_ideal_solar_cell_0.5_μm_thick_by_direct_absorption_percent": 0.0}, "ground_state": {"method": "r²SCAN", "program": "dft", "energy_above_hull_meV_per_atom": 57, "magnetic_order": "none"}, "notes_on_the_results": {"notes": ["Every transition is moved up by 1.22 eV, which makes the least direct gap 4.57 eV, as in HSE06. The band gap in HSE06 is 4.47 eV, and without phonons nothing is absorbed between the two.", "The transition across r²SCAN's least direct gap, at the zone-boundary point k = (0.5, −0.5, 0), is weak: its Kane energy 2|p|²/m is 0.01 eV, as a mean over polarisations. The first transition at that point whose mean Kane energy is 1 eV or more lies 1.57 eV higher.", "Some polarisation reaches 1 per μm at 4.67 eV, and at 4.85 eV all of them do, a spread of 0.18 eV. The first polarisation lies at 7° from c and the last at 19° from b, 80° apart.", "Up to 12 eV, the mean ε₂, smoothed, has a peak of 5.5 at 8.4 eV.", "The remaining notes are on the crystal's structure and ground state.", "The crystal's relaxation moved far from the starting structure."]}, "run_times": {"this_property": ["HSE06 single point with band energies (38 atoms, 18 k-points, bands at 6 k-points): 62 s on 16 vCPUs (AMD EPYC).", "r²SCAN single point with independent-particle optics, 2 runs (38 atoms, 40 k-points): 27 s (1 k-point for the optics, 128 empty bands) and 20 min (176 empty bands) on 16 vCPUs (AMD EPYC).", "Together these used 5.8 vCPU-hours."]}}